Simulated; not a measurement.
{"defect": "a dangling bond on Si, backed by two Si and one O", "passivant": "F", "place": "0.8 Å into the Si₀.₇₅Ge₀.₂₅ from interface 2, strained Si₀.₇₅Ge₀.₂₅(001) under SiO₂", "stack": "SiO₂ on strained Si₀.₇₅Ge₀.₂₅(001)", "series": ["one dangling bond's passivants (at H111, a dangling bond on Si, backed by two Si and one O) in a stack of SiO₂ on strained Si₀.₇₅Ge₀.₂₅(001), by the passivant", "F on the dangling bonds in a stack of SiO₂ on strained Si₀.₇₅Ge₀.₂₅(001)", "F, at the dangling bond that H111 leaves in a stack of SiO₂ on Si(001) (model 3), and in stacks of the same bonding, by the channel's share of Ge"], "model": "The clean cell has 208 atoms and is 10.9 × 10.9 Å in the plane. It repeats 18 Å of Si₀.₇₅Ge₀.₂₅ and 12 Å of amorphous SiO₂, with no vacuum. In the plane the Si₀.₇₅Ge₀.₂₅ has r²SCAN's lattice constant of Si (a = 5.444 Å). The alloy is ordered, but its atoms that bond to the film's anions are all Si, and so are those that bear H. Its band edges are those of a 16-atom cell of another order, which in r²SCAN lay within 0.06 eV (about 10% of the gap) of the mean of six random 64-atom ones. The film is one small, fully bonded network of about 2.2 g/cm³, which stands in for the glass. The channel's atoms with one, two and three bonds to O number 2, 5 and 2 at interface 1, and 2, 5 and 0 at interface 2. The cell has the bonds of a model of SiO₂ on Si(001). That is one of 48 networks that were annealed by switching bonds under a model of springs, with six H atoms on chosen sorts of site. The learned potential PET-MAD relaxed the lowest, and r²SCAN chose among eight for a low energy, a clean gap, a small field in the channel and a usual density. The cell was aged until 47 anneals and pushes with PET-MAD proposed nothing that r²SCAN put 0.01 eV lower. r²SCAN then relaxed its atoms and its period. A real interface has many local structures, and this is only one. The disorder of so small a cell leaves a built-in field of about 0.5 V/nm in the film, in HSE06, which shifts its levels with depth. The alloy's order has two planes of pure Si and two of half Ge in turn, which a trend with depth will follow. The three planes beside interface 2 have no Ge.", "method": "Plane-wave PAW DFT in our DFT code, with waves that fade out about a cutoff of 510 eV and end at 561, the one k-point (¼, ¼, ¼) and 0.01 eV of Gaussian smearing. The meta-GGA r²SCAN and the screened hybrid HSE06 each relaxed all the atoms, at a fixed lattice. The learned potential PET-MAD, which knows no charge, relaxed 11 starts of the bare defect and 40 with the passivant, and proposed their forms. Rough neutral single points, and then the relaxed states' orbitals, suggested which charges could be stable with the Fermi level between about -1.6 and 2.5 eV on HSE06's scale below. No charge past ±4 was tried, nor past ±2 in a cell that differs from the clean one only by an O atom or an added H. r²SCAN relaxed the likeliest forms, and any that were built by rule, with the charge +1, 0 or −1 when bare and 0 with the passivant. In each charge that the passivated one held, it also relaxed any new form among the lowest two that another learned potential found from those forms and 32 or more distortions. For the passivated defect that search had two rounds, whose starts and forms are counted together, repeats included. The second had more and other distortions, and handed up to twice as many forms to r²SCAN. HSE06 relaxed the lowest of them, and further starts. Each charge's lowest state was then solved again with a free spin and a search for lower electronic states. A charge counts only if it stays at the defect, and its periodic images are removed by this study's own solution of Komsa and Pasquarello's model for layered dielectrics. The single points are only of the charges that HSE06 holds. So small a cell can't show a shallow level. A layer's band edges are calculated apart, in the same functional on a k-mesh, and lined up by the potential at its inner atoms. They are the bulk material's, and lack a thin layer's confinement, though a monolayer's are those of the lone sheet. A crystal's have r²SCAN's shift from spin–orbit coupling, which nothing else has, and a glass's lie in the tails of its bands. No energy has vibrations or temperature.", "known_errors": "Against 10 measured activation energies of H₂'s reaction with dangling bonds and of the H's loss, with zero-point terms, HSE06 was 0.35 eV off on average (16% of their size). That missed our marks, but beat predicting no change between like cases. The others' mean misses were: HISS 0.36 eV (17%), r²SCAN 0.39 eV (18%). At the Si and Ge of a channel, its barriers counted from H₂ in the gas were on average 0.33 eV too low (21%), and its energies to free an H atom 0.48 eV too high (18%). Some of the measured barriers count from H₂ dissolved in the oxide, which could move that first error by 0.1 eV (6%) either way. Those are all in Si, SiGe, SiC or SiO₂, and no other material's, passivant's or step's energy was checked. r²SCAN's anharmonic X–H stretches were on average 2.6% from 12 measured ones, some of them on free surfaces. That failed our check, as it did no better between like cases than predicting no change. Against 10 measured levels of dangling bonds at Si and SiC under SiO₂, HSE06 was 0.58 eV off on average (28% of the gap). That failed our check, as it did no better between like cases than predicting no change. On Si its +1/0 levels were on average 0.31 eV too low (28%), and its 0/−1 levels 0.13 eV too high (12%). On SiC those of a C adatom over a second-layer C, which may not be the measured centre, were 2.01 eV too high (62%). Against 46 measured levels of main-group defects in bulk crystals, placed in the middle of such stacks' channels, HSE06 gave a value for 43, and was 0.13 eV off on average (7% of the gap). That missed our marks, but beat predicting no change between like cases. Against 24 measured levels of transition metals placed likewise, HSE06 was 0.18 eV off on average (13% of the gap). That passed our check. Against 9 measured levels in insulators, which are less surely assigned, HSE06 gave a value for 7, and was 0.54 eV off on average (8% of the insulator's calculated gap), mostly too low. That missed our marks, but beat predicting no change between like cases. Against 36 measured valence offsets at insulators, HSE06 was 0.73 eV off on average (36% of their size), mostly too low. That missed our marks, but beat predicting no change between like cases. HSE06's isotropic hyperfine couplings were a median of 22% from 9 measured ones. That missed our marks, but beat predicting no change between like cases. A 4×4 k-mesh moved r²SCAN's formation energies of seven defects by up to 0.03 eV (about 1%) in a stack on Si that is 12 Å wide, and a Si vacancy's by 0.18 eV (about 5%) in one of 11 Å. The search for forms had one round unless the method says two, and it can miss a lower one, above all in a glass. After one round, a harder search put some charge over 0.1 eV lower in r²SCAN in 18 of 70 random defects, by 0.55 eV on average (19% of those formation energies) and up to 1.3. After two, a third round did so in 8 of 50 others, by 0.47 eV on average (23% of those formation energies) and up to 1.0. A state with fewer than two unpaired electrons had our DFT code's light search for lower electronic states, and its standard one lowered none of 180 such states. In 139 defects, VASP's r²SCAN levels on the same structures differed by 0.02 eV on average (0.8% of the first layer's HSE06 gap). In 73 cases drawn at random, a wider search from another seed found a passivated form over 0.1 eV lower in r²SCAN for 21, by up to 3.44 eV (74% of its binding energy). In 69 cases, VASP's r²SCAN binding energy on the same structures differed by 0.03 eV on average (0.5%).", "notes": ["The stack was built round an H atom at this site, so a larger passivant may have less room than one that was there as the insulator grew.", "In each charge the search preferred forms in which the passivant stays as a cap on that atom. One with other bonds can be lower.", "The lone interstitial: In HSE06's charge +1 it brings the new bonds Si55–F209 and Si64–F209. In HSE06's charge −1 it brings the new bond Si40–F209.", "Bare: At a level outside the gap of Si₀.₇₅Ge₀.₂₅, one of the two charges would in time give its carrier to those bands. It stays at the defect here, since this thin cell's gap is wider or its own atoms hold it.", "With the passivant: No other charge was run, as no form had an orbital at the defect that could take one in that range. This cell can't show a shallow level."], "conventions": "Edges, levels and orbitals count from each functional's own valence edge of Si₀.₇₅Ge₀.₂₅, where that layer comes nearest to the bare defect, though a lone interstitial inside that layer counts from the edge at its own place. A built-in field makes that edge vary with depth, which moves any energy that changes the charge. A binding energy is what it takes to remove the passivant, and a reaction energy is negative where passivation gives energy off. An energy at an edge or at mid-gap has the Fermi level there in Si₀.₇₅Ge₀.₂₅, and each defect in its lowest held charge. Atoms keep their numbers in the clean stack, added ones follow those, and z runs across the layers. Each near atom is at its periodic image nearest the defect, so a bond may cross the cell's edge. An IAO charge is an atom's charge in our DFT code's intrinsic atomic orbitals.", "band_edges_eV": {"HSE06": {"Si₀.₇₅Ge₀.₂₅": {"valence": 0.0, "conduction": 0.91}, "amorphous SiO₂": {"valence": -4.39, "conduction": 3.08}}, "HISS": {"Si₀.₇₅Ge₀.₂₅": {"valence": 0.0, "conduction": 1.17}, "amorphous SiO₂": {"valence": -4.91, "conduction": 3.64}}, "TASK": {"Si₀.₇₅Ge₀.₂₅": {"valence": 0.0, "conduction": 0.84}, "amorphous SiO₂": {"valence": -4.13, "conduction": 4.37}}, "r²SCAN": {"Si₀.₇₅Ge₀.₂₅": {"valence": 0.0, "conduction": 0.57}, "amorphous SiO₂": {"valence": -3.77, "conduction": 2.59}}, "G₀W₀ from HSE06, in the bulk crystal, on HSE06's scale, with no like correction to the defect's levels": {"known_error": "G₀W₀'s edges aren't shown to be better than the hybrids'. It has no vertex terms or vibrations, its gap of Si is 1.41 eV, or 26% over the 1.12 measured at room temperature, and a start from r²SCAN made seven crystals' gaps 6 to 15% narrower.", "Si₀.₇₅Ge₀.₂₅": {"valence": -0.55, "conduction": 0.63}}}, "binding_energy_eV": {"against a free F atom": {"with both in charge 0": {"HSE06": 5.63, "HISS": 5.74, "r²SCAN": 5.83}, "at the valence edge": {"HSE06": 5.31, "HISS": 5.31, "r²SCAN": 5.77}, "at mid-gap": {"HSE06": 5.63, "HISS": 5.74, "r²SCAN": 5.83}, "at the conduction edge": {"HSE06": 5.63, "HISS": 5.74, "r²SCAN": 5.83}}, "against interstitial F, as found at one place 8.4 Å into the Si₀.₇₅Ge₀.₂₅": {"at the valence edge, where HSE06 gives that the charge +1": {"HSE06": 2.3, "r²SCAN": 2.74}, "at mid-gap, where HSE06 gives that the charge +1": {"HSE06": 3.07, "r²SCAN": 3.09}, "at the conduction edge, where HSE06 gives that the charge −1": {"HSE06": 2.83, "r²SCAN": 2.91}}}, "reaction_energy_at_mid-gap_eV": {"exchanging atoms with F₂ molecules": {"HSE06": -4.85, "HISS": -5.09, "r²SCAN": -4.98}, "from HF, giving off 1/2 H₂": {"HSE06": -1.95, "HISS": -2.05, "r²SCAN": -2.16}}, "effect on the gap of Si₀.₇₅Ge₀.₂₅": {"bare, it has a deep level in the gap; with the passivant, it is neutral across the gap": ["HSE06", "HISS", "r²SCAN"]}, "lowest_held_charges_as_the_Fermi_level_rises_through_that_gap": {"bare": {"HSE06": ["+1", "0"], "HISS": ["+1", "0"], "TASK": ["+1", "0"], "r²SCAN": ["+1", "0"]}, "passivated": {"HSE06": ["0"], "HISS": ["0"], "r²SCAN": ["0"]}}, "charge_transition_levels_eV": {"bare": {"+1/0": {"HSE06": 0.31, "HISS": 0.42, "TASK": 0.11, "r²SCAN": 0.06}, "0/−1": {"HSE06": 1.05, "HISS": 1.46, "TASK": 1.04, "r²SCAN": 0.9}}, "passivated": "No deep level was found."}, "agreement_of_the_functionals": {"spread_of_the_binding_energy_at_mid-gap": "0.20 eV, or 4% of HSE06's binding energy", "all_give_the_reaction_with_the_elements_one_sign": true, "all_give_one_effect_on_the_gap": true}, "bare_at_mid-gap_in_HSE06": [{"charge": "0", "net_spin_moment_mu_B": 1, "atoms": [{"atom": "Si1", "bonds_angstrom": {"O154": 1.634, "Si10": 2.321, "Si9": 2.327}, "bond_angles_degrees": [109.9, 110.3, 117.2], "iao_charge": 0.55, "iao_charge_in_the_clean_stack": 0.69}], "largest_move_of_a_host_atom_angstrom": {"within 5 Å": 0.39, "beyond": 0.07}, "hirshfeld_spins": {"Si1": 0.53}, "hyperfine_couplings_MHz": [{"atom": "Si1", "isotope": "Si-29", "isotropic": -474.5, "principal_values": [-604.9, -411.6, -407.0]}, {"atom": "Si22", "isotope": "Si-29", "isotropic": -43.3, "principal_values": [-53.4, -39.0, -37.5]}, {"atom": "O187", "isotope": "O-17", "isotropic": -42.9, "principal_values": [-51.1, -38.8, -38.7]}, {"atom": "Si9", "isotope": "Si-29", "isotropic": -32.5, "principal_values": [-42.6, -29.0, -25.9]}], "localised_orbitals": [{"eV": -0.06, "spin": "up", "filling": 1.0, "share_on_the_near_atoms": 0.81, "largest_shares": {"Si1": 0.41, "Si9": 0.08, "Si10": 0.07, "O154": 0.06}}], "included_correction_for_periodic_images_eV": 0.0}], "passivated_in_HSE06": [{"charge": "0", "net_spin_moment_mu_B": 0, "atoms": [{"atom": "F209", "bonds_angstrom": {"Si1": 1.595}, "iao_charge": -0.54}, {"atom": "Si1", "bonds_angstrom": {"F209": 1.595, "O154": 1.622, "Si9": 2.323, "Si10": 2.355}, "bond_angles_degrees": [98.6, 102.4, 104.4, 110.0, 120.5, 122.0], "iao_charge": 1.12, "iao_charge_in_the_clean_stack": 0.69}], "new_bonds_angstrom": {"Si1–F209": 1.59}, "largest_move_of_a_host_atom_angstrom": {"within 5 Å": 0.14, "beyond": 0.06}, "included_correction_for_periodic_images_eV": 0.0, "near_atoms_angstrom": {"Si1": [-0.2, -0.55, 0.54], "F209": [0.2, 0.55, -0.54], "O154": [-0.95, -1.67, -0.35], "Si9": [-1.4, 0.8, 2.0], "Si10": [1.44, -1.76, 1.73], "O187": [2.59, 1.09, -0.65], "Si129": [-1.79, -2.13, -1.66], "O156": [-1.96, 2.54, -0.58], "O178": [1.29, 0.64, -2.98], "O189": [-2.46, -0.82, -2.37], "Si6": [-2.87, 1.98, 0.64], "Si133": [2.71, 0.82, -2.24], "O207": [-0.27, 2.74, -2.58], "Si2": [3.04, 2.28, 0.39], "Si142": [0.14, 1.57, -3.6], "Si139": [-1.33, 3.54, -1.67], "O162": [-1.13, 0.68, -4.04], "Si22": [-2.7, -0.54, 3.33], "Si19": [0.07, -3.14, 3.11]}}], "run_times": ["r²SCAN relaxation in our DFT code, 11 runs (207 to 208 atoms): 37 to 151 s each on 16 vCPUs (AMD EPYC).", "search of the defect's forms with the learned potential PET-MAD, 5 runs (207 to 209 atoms): 125 to 278 s each on 16 vCPUs (AMD EPYC).", "r²SCAN single point with a search for lower states in our DFT code, 4 runs (207 to 208 atoms): 79 to 110 s each on 16 vCPUs (AMD EPYC).", "r²SCAN rough single points on the proposed forms in our DFT code, 11 runs (207 to 209 atoms): 13 to 154 s each on 16 vCPUs (AMD EPYC, AMD EPYC 9755, Intel Xeon 6975P-C, Intel Xeon Platinum 8259CL).", "HSE06 relaxation in our DFT code, 4 runs (207 to 208 atoms): 206 to 392 s each on 16 vCPUs (AMD EPYC).", "HSE06 single point with a search for lower states in our DFT code, 4 runs (208 to 209 atoms): 29 to 34 s each on one H100.", "HSE06 relaxation in our DFT code (207 atoms): 24 s on one H200.", "HSE06 single point with a search for lower states in our DFT code, 3 runs (207 atoms): 31 to 36 s each on one H200.", "HISS single point with a search for lower states in our DFT code, 4 runs (207 to 208 atoms): 46 to 58 s each on one H200.", "TASK single point with a search for lower states in our DFT code, 4 runs (207 to 208 atoms): 87 to 117 s each on 16 vCPUs (AMD EPYC).", "r²SCAN relaxation in our DFT code, 28 runs (208 to 209 atoms): 10 to 19 s each on one H100.", "relaxations with a learned potential, and not DFT, 6 runs (208 to 209 atoms): 6 to 13 s each on one shared H100.", "r²SCAN single point with a search for lower states in our DFT code, 3 runs (208 to 209 atoms): 11 s each on one H100.", "HSE06 relaxation in our DFT code, 6 runs (208 to 209 atoms): 14 to 32 s each on one H100.", "HISS single point with a search for lower states in our DFT code (208 atoms): 45 s on one H100."]}